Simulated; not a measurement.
{"material": "amorphous Ge₃₆Se₄₂S₂₂", "family": "selector and phase-change alloys", "design": {"base": "Se", "second": "S", "second_percent": 22, "third": "Ge", "third_percent": 36, "fourth": null, "fourth_percent": 0}, "nominal_atomic_percent": {"Ge": 36.0, "S": 22.0, "Se": 42.0}, "method": "A learned potential (a NEP) cooled 6 melts of about 100 atoms (starting temperature 1200 K) at 0.7 K/ps, under 0.3 GPa, and another, PET-MAD, annealed them. r²SCAN+rVV10 then relaxed each glass's atoms and volume at 0 K. The melts were cooled under a load, which was chosen to bring six trial glasses near their measured densities. So fast a quench leaves more disorder than a real glass has, and the composition may really crystallise or unmix. VASP then calculated the cells in r²SCAN+rVV10 at one k-point, without spin. A cell counts as relaxed if no force is over 0.15 eV/Å. A learned potential proposes how the ions follow a strain or a field, and directions in which it slides are pinned. That can leave one cell's modulus a fifth too high. The moduli are Voigt's averages, an upper bound. Neighbours are counted within 0.4 Å of the sum of their covalent radii but not across four-membered rings, and their means are over the atoms. The mean bond length averages each kind of bond's median. The formation energy is from the elements' crystals and molecules, whose runs had their own cutoff and k-meshes, with no correction. The electrons' responses are plain r²SCAN's. The spectrum is of independent electrons on a finer mesh, with the empty bands raised by HSE06's shift. Tauc's line is fitted where α is 100,000 to 400,000 per cm. The index is at 1550 nm, from that spectrum alone. The index leaves out the defects' absorption, below the Tauc gap or under 0.25 eV in r²SCAN. A nearly gapless cell's index can be a fifth from the others'.", "check_against_measurements": {"summary": "Against measurements on chalcogenide films and glasses, this method's mean error, and its root-mean-square error in a change, were: density 3% low and 4% (32 cases, and 1 with no value); Young's modulus 14% low and 20% (32 cases); index 7% high and 11% (18 cases); dielectric constant κ 4% high and 24% (8 cases, and 2 with no value); Tauc gap 22% low and 29% (27 cases). Over amorphous materials of all sorts, they were 1% high and 2% for 50 bond lengths, and 1% high and 13% for 53 coordination numbers. Between like materials the Tauc gap did no better than predicting no change. There were too few cases to judge dielectric constant κ. No formation energy or thermal conductivity was compared.", "properties": {"density": {"bar": "met", "least_change_taken_as_resolved": "10%"}, "Young's modulus": {"bar": "missed, with an error in a change of 20%, against a bar of 13% and 44% for predicting no change", "least_change_taken_as_resolved": "22%"}, "refractive index": {"bar": "missed, with an error in a change of 11%, against a bar of 3.5% and 22% for predicting no change", "least_change_taken_as_resolved": "13%"}, "mean bond length": {"bar": "missed, with an error in a change of 2.7% among films, against a bar of 2% and 22% for predicting no change", "least_change_taken_as_resolved": "4%"}, "mean coordination number": {"bar": "missed, with an error in a change of 13% (15% among films), against a bar of 10% and 69% for predicting no change", "least_change_taken_as_resolved": "17%"}}, "failed": {"Tauc gap, between like materials": "an error in a change of 29%, against a bar of 9% and 24% for predicting no change"}}, "remarks": ["Tauc's line is fitted to the cells' mean r²SCAN spectrum of independent electrons, raised by that much, where α is 100,000 to 400,000 cm⁻¹."], "density_g_per_cm3": {"mean": 3.788, "standard_error": 0.044, "cells": 6}, "youngs_modulus_gpa": {"mean": 17.895, "standard_error": 1.129, "cells": 6}, "refractive_index": {"mean": 2.427, "standard_error": 0.023, "cells": 4}, "static_dielectric_constant": {"mean": 8.539, "standard_error": 0.323, "cells": 3}, "tauc_gap_ev": {"mean": 1.645, "standard_error": 0.082, "cells": 4}, "mean_coordination": {"mean": 2.713, "standard_error": 0.01, "cells": 6}, "mean_bond_length_angstrom": {"mean": 2.337, "standard_error": 0.002, "cells": 6}, "formation_energy_ev_per_atom": {"mean": -0.228, "standard_error": 0.003, "cells": 6}, "reuss_lower_bound_on_youngs_modulus_gpa": 14.702, "neighbours": {"Ge": {"Ge": {"number": 0.12, "median_distance_angstrom": 2.531}, "S": {"number": 1.25, "median_distance_angstrom": 2.244}, "Se": {"number": 2.458, "median_distance_angstrom": 2.38}}, "S": {"Ge": {"number": 2.045, "median_distance_angstrom": 2.244}}, "Se": {"Ge": {"number": 2.107, "median_distance_angstrom": 2.38}}}, "spectrum": {"note": "Near and below the gap it includes the defect states that so fast a quench leaves.", "photon_energy_ev": [0.6, 1.1, 1.6, 2.1, 2.6, 3.1, 3.6, 4.1, 4.6], "epsilon_2": [0.0, 0.0, 0.137, 0.752, 1.849, 3.278, 4.316, 4.945, 5.744]}, "notes_on_the_results": {"remarks": ["Cell 3 gave no ions' response. The learned potential, which proposes the ions' moves, kept sliding into other minima.", "HSE06's highest filled and lowest empty levels at Γ, which may be a defect's, lie 1.67, 1.31, 1.54, 1.85 eV apart in the cells. It puts the six levels on each side of the gap 0.55 eV further apart, on average, than r²SCAN does.", "The cells' own indices are 2.378, 2.487, 2.410, 2.430, and those cells' mean density is 3.796 g/cm³."]}, "run_times": ["melt and quench on a learned NEP in LAMMPS, and an anneal on PET-MAD-S 1.6, 6 runs (100 atoms): 703 to 1,113 s each on 4 vCPUs (AMD EPYC, Intel Xeon).", "r²SCAN+rVV10 relaxation in VASP, 6 runs (100 atoms): 661 to 2,601 s each on 16 vCPUs (AMD EPYC, Intel Xeon).", "r²SCAN response to a field in VASP, 4 runs (100 atoms): 2,297 to 2,601 s each on 16 vCPUs (AMD EPYC).", "r²SCAN+rVV10 force constants in VASP, 3 runs (100 atoms): 608 to 938 s each on 16 vCPUs (AMD EPYC, Intel Xeon).", "r²SCAN+rVV10 elastic constants in VASP, 6 runs (100 atoms): 1,044 to 1,587 s each on 16 vCPUs (AMD EPYC, Intel Xeon).", "HSE06 levels in VASP, 4 runs (100 atoms): 151 to 277 s each on 16 vCPUs (AMD EPYC, Intel Xeon).", "r²SCAN optical spectrum in VASP, 4 runs (100 atoms): 635 to 812 s each on 16 vCPUs (AMD EPYC).", "r²SCAN+rVV10 force constants in VASP, with no result: 432 s on 16 vCPUs (AMD EPYC)."]}